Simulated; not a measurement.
{"formula": "Ba5AgAu2", "space_group": "I4/mcm", "property": "orbital make-up of the electronic states", "method": {"name": "r²SCAN, with Löwdin's projections of the states", "program": "our DFT code", "known_error": "In our tests on 61 crystals, our DFT code and VASP agreed within 0.05 eV on a centre and 1 point on a share nine times in ten, but another choice of orbitals often changes a share by 10 to 60% of itself, and typically moves a centre by 0.1 eV, or by 0.3 for an early metal's d and 0.7 for a metal's p."}, "notes": ["Our DFT code projects the states on free atoms' orbitals, made orthogonal by Löwdin's method, and our own script averages over energy, so counts and shares are approximate.", "A shell's centre is the mean energy of the middle 80% of its filled states, over all its element's atoms, and its marks are the means around their 10% and 90% points. Its count includes its share of the bonds, so a formally empty shell has one too.", "Energies are from the Fermi level, and states are counted down to −12 eV, or −17 for Ba 5p. A shell may have gaps between its marks, so its centre is a mean and needn't be a level. Weight in a distant band can pull a mark far out, and the centre too.", "Densities of states are of both spins, and are converged to about 5%, except beside narrow peaks and in dips. Those at the Fermi level are averaged over about 0.1 eV, so beside a steep edge they take in its tail.", "The rest of the states lies in shells that aren't named, such as most elements' outer s, or in no orbital, as between the atoms. Most metals' empty p shells aren't projected on, so their neighbours' counts and shares take in part of that weight.", "The empty d shell of Ba is projected on for the shares, and not for the counts.", "The d shell of Ba is wide enough to take in part of the neighbours' states, so its weight at the Fermi level can be too high.", "These states are calculated without spin–orbit coupling, which would split Au 5d and Ba 5p."], "values": {"filled_shells": {"Ba 5p": {"electrons_per_atom": 6.0, "centre_eV": -14.59, "lower_mark_eV": -14.9, "upper_mark_eV": -14.3}, "Ag 4d": {"electrons_per_atom": 9.9, "centre_eV": -4.63, "lower_mark_eV": -4.7, "upper_mark_eV": -4.6}, "Au 5d": {"electrons_per_atom": 9.8, "centre_eV": -4.73, "lower_mark_eV": -5.1, "upper_mark_eV": -4.4}}, "states_at_the_fermi_level_per_eV_per_atom": 0.77, "mean_states_per_eV_per_atom_in_ranges_from_the_fermi_level": {"−1.5 to 0 eV": 0.58, "−0.3 to 0 eV": 0.72, "0 to 0.3 eV": 1.14, "0 to 1.5 eV": 1.47}, "shares_at_the_fermi_level_percent": {"Ba 5d": 75, "Au 5d": 1, "the rest": 24}, "states_at_the_fermi_level_per_eV_per_atom_of_its_element": {"Ba 5d": 0.93, "Ag 4d": 0.025, "Au 5d": 0.037}}, "structure": {"cell": {"a": 8.793, "c": 16.431}, "sites": [["Ba", "4c", 0, 0, 0], ["Ba", "16l", 0.1682, 0.6682, 0.1382], ["Ag", "4a", 0, 0, 0.25], ["Au", "8h", 0.3741, 0.8741, 0]], "relaxed_in": "r²SCAN", "starting_structure": "a calculated one from the Alexandria database"}, "ground_state": {"method": "r²SCAN", "program": "our DFT code", "energy_above_hull_meV_per_atom": 24, "magnetic_order": "none"}, "notes_on_the_results": {"notes": ["Within 1.5 eV of the Fermi level the density of states, per eV and atom and averaged over about 0.1 eV, is highest (1.93) at +1.30 eV. Unaveraged, it is under 0.002, as in a gap or a very light band, from about −2.47 to −1.42 eV."]}, "run_times": {"this_property": ["Our DFT code, r²SCAN single point with density of states, 2 runs (16 atoms, 5×5×5 k-mesh, 9×9×9 k-mesh for the density of states): 57 to 71 s each on 16 vCPUs (AMD EPYC).", "Of these, the runs added for the analysis of the shells (methods run: r²SCAN) used 15 vCPU-minutes.", "Of these, the runs added for the analysis of the Fermi level (methods run: r²SCAN) used 19 vCPU-minutes.", "A calculation may also rest on runs that weren't added for it."]}}